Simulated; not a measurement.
{"film": "amorphous Ga–Zn oxide (Ga:Zn = 5:1)", "defect": "one added H", "method": "Plane-wave PAW DFT in VASP 6.6.1, with the potentials In_d, Ga_d_GW, Zn, O and H, at 450 eV, in a periodic amorphous cell of about 72 metal atoms, made self-consistent at the one k-point (¼, ¼, ¼). Each run begins with a rough one in PBEsol, which in a charged cell gives a BRMIX warning, as it starts from neutral atoms. Every run is a single point at a structure that r²SCAN relaxed in our DFT code, in a cell that a learned potential had quenched. A defect's structure is a minimum from a search about one site. It needn't be the lowest there, nor its charge the stable one. The cell has one defect for about 100 O, and a uniform background cancels any charge. Its O are matched to the perfect film's by the least movement, which also names any vacant site, and a distance from the defect is from the nearest of that site and its H. r²SCAN and LAK are meta-GGAs, and HSE06 is a screened hybrid. A quadrupole coupling, as NMR sees it, is C_Q = eQV_zz/h, where V_zz is the largest principal value in size of the electric field gradient at the nucleus, with the atoms at rest and no spin. η is that tensor's asymmetry, from 0 to 1, and near 1 the sign of C_Q means little. Q is 2.85783 for ²H, −25.58 for ¹⁷O, 772 for ¹¹⁵In, 107 for ⁷¹Ga and 122 for ⁶⁷Zn, in mb (Pyykkö, Mol. Phys. 116, 1328, 2018), the last good to 8%. The cores are frozen, so their polarisation is left out. The atoms described are any H, any hydroxyl's O, the nearest metal to any H on metal and, where electrons are trapped, the nearby metal or pair of metals whose spheres gain most s electrons in r²SCAN. Beside an H, those must also match the metals that hold the electrons in our DFT code. If that leaves no O or no metal, the most changed one is added, which is that within 4 Å whose 1s level the defect moves most, up or down. In, Ga and Zn count as bonded to O within 2.65, 2.35 and 2.5 Å, and to H within 2.45, 2.2 and 2.25, and H to O within 1.3.", "film's_making": "The film is modelled by 8 cubic, periodic and stoichiometric cells of 174 atoms, with no surface and no hydrogen of their own. A learned potential cooled each from a melt, at 10 K/ps from 1,900 to 700 K, at no pressure. r²SCAN relaxed the cells to zero pressure, though a cube keeps a shear stress of about 1 GPa, and aged them: it put a vacancy (neutral, and +2) or a proton at each O, or a hydride beside each metal atom, relaxed, undid that and relaxed again, and kept any form that was over 0.04 eV lower with no O–O or metal–metal bond. A wider search can still find lower ones. A sputtered or ALD film isn't made so, and its structure may differ.", "known_errors": "Against PySCF's r²SCAN with all electrons in 11 small molecules, the gradients at In, Ga and Zn were on average 10 to 12% too small with the usual potentials, and 2 to 4% with semicore ones, which free the next s and p shells. With either they were about 4% too small at O, and 3% too large at H. In four cells of amorphous InGaZnO₄, semicore potentials raised In's by 10%, Ga's by 9% and Zn's by 4%. No value here is corrected for that. In five defects' cells with the usual potentials, a cutoff of 600 eV or four k-points moved an element's in r²SCAN by under 1% on average. No larger cell was tried, and no second code has repeated a film.", "lab_check": "Against seven measured couplings of Zn, Ga and O in crystalline oxides and hydroxides, r²SCAN's median miss was 20%, which misses our bar of 15%, LAK's 20% and HSE06's 18%. r²SCAN's were 20 to 26% too small at three Ga, 43% at the one Zn, and up to 17% too large at three O. With semicore potentials, which we tried afterwards, its median miss was 18%. We found none at In or H, or in a film.", "series": "Quadrupole couplings: added H atoms in amorphous Ga–Zn oxide (Ga:Zn = 5:1)", "cell": {"name": "cell 7, site 171", "atoms_with_no_defect": "Ga60 Zn12 O102", "side_Å": 12.86, "film's_density_g/cm³": 5.2}, "charge": "−1", "hydrogen_is": "a hydroxyl", "atoms_within_4_Å_of_the_defect_or_described_below,_by_their_numbers_in_this_cell,_xyz_in_Å": "H 174: 0.00 0.00 0.00; O 142: -0.22 -0.23 0.95; O 171: -0.23 0.48 -1.59; Zn 65: -2.16 -0.55 0.30; Ga 35: 0.07 1.41 2.19; Ga 24: 1.22 1.58 -1.89; Ga 52: -0.15 -1.08 -2.53; O 112: -0.65 2.58 0.83; O 88: 2.19 -1.59 1.01; Ga 3: 0.74 -1.74 2.20; O 83: 2.58 0.48 -1.25; Zn 62: 2.87 0.30 0.68; O 85: 1.93 1.43 1.94; O 95: 0.86 -2.43 -1.84; O 157: 0.02 -0.45 3.33; O 111: -3.18 1.11 0.20; Ga 20: 2.26 -2.52 -0.64; Ga 44: -2.10 -2.64 -0.80; O 96: -1.78 1.34 2.67; O 145: -1.88 -1.89 -2.59; O 91: -0.31 -3.23 1.84; O 116: 1.49 3.23 -1.18; Ga 21: -1.91 -0.36 3.32; Ga 16: 0.29 3.89 0.05; Ga 12: -2.43 2.73 1.49", "about_this_form": ["Its H is bonded as at charge +1, and metals nearby trap the two further electrons. Except in Ga-rich films with no In, such forms nearly always lie over their site's form at +1 in HSE06, even with the Fermi level at the conduction edge.", "The film doesn't go back once this defect is undone, so its changes include a lasting rearrangement."], "nuclei": [{"nucleus": "²H of atom 174", "is": "a hydroxyl's H", "neighbours_(and_how_many_O_each_metal_has)": "nearest O at 0.997 and 1.68 Å; its O has Ga at 2.08 Å (6 O), Zn at 2.08 Å (3 O), Ga at 2.18 Å (5 O)", "C_Q_MHz": {"r²SCAN": 0.2, "LAK": 0.199, "HSE06": 0.201}, "η": {"r²SCAN": 0.06, "LAK": 0.07, "HSE06": 0.06}}, {"nucleus": "¹⁷O of atom 142", "is": "a hydroxyl's O", "neighbours_(and_how_many_O_each_metal_has)": "Ga at 2.08 Å (6 O), Zn at 2.08 Å (3 O), Ga at 2.18 Å (5 O); H at 0.997 Å", "from_the_defect_Å": 1.0, "in_the_perfect_film": "Ga at 1.84 Å (4 O), Zn at 1.99 Å (4 O), Ga at 2.07 Å (6 O)", "moved_from_there_Å": 1.79, "in_the_perfect_film_in_r²SCAN": {"C_Q_MHz": -5.11, "η": 0.87}, "C_Q_MHz": {"r²SCAN": -4.31, "LAK": -4.59, "HSE06": -4.39}, "η": {"r²SCAN": 0.36, "LAK": 0.3, "HSE06": 0.35}}, {"nucleus": "⁷¹Ga of atom 44", "is": "a metal with a share of the trapped electrons", "neighbours": "O at 1.88, 1.91 and 1.96 Å; nearest metal Zn at 2.36 Å", "from_the_defect_Å": 3.47, "in_the_perfect_film": "O at 1.84, 1.87, 1.88 and 1.90 Å; nearest metal Ga at 2.96 Å", "moved_from_there_Å": 0.25, "s_electrons_gained_in_r²SCAN": 0.15, "in_the_perfect_film_in_r²SCAN": {"C_Q_MHz": 17.5, "η": 0.94}, "C_Q_MHz": {"r²SCAN": -29.6, "LAK": -30.9, "HSE06": -31.1}, "η": {"r²SCAN": 0.26, "LAK": 0.26, "HSE06": 0.26}}, {"nucleus": "⁶⁷Zn of atom 65", "is": "a metal with a share of the trapped electrons", "neighbours": "O at 1.95, 2.08 and 2.39 Å; nearest metal Ga at 2.36 Å", "from_the_defect_Å": 2.25, "in_the_perfect_film": "O at 1.93, 1.96, 1.99 and 2.09 Å; nearest metal Ga at 2.84 Å", "moved_from_there_Å": 1.21, "s_electrons_gained_in_r²SCAN": 0.13, "in_the_perfect_film_in_r²SCAN": {"C_Q_MHz": 23.1, "η": 0.39}, "C_Q_MHz": {"r²SCAN": 33.8, "LAK": 34.5, "HSE06": 34.6}, "η": {"r²SCAN": 0.95, "LAK": 0.97, "HSE06": 1.0}}], "other_atoms_within_4_Å": {"columns": "the atom (and its neighbours), its distance from the defect in Å, C_Q in MHz in the perfect film in r²SCAN, the same here in r²SCAN, LAK and HSE06, and η here in r²SCAN", "rows": ["O 171 (Ga2, was Ga2Zn) 1.68 5.48 -4.42 -4.21 -4.57 0.73", "Ga 35 (6 O, was 5 O) 2.61 -17.5 -23.0 -23.4 -23.9 0.36", "Ga 24 (4 O) 2.75 -15.1 -17.7 -17.5 -18.4 0.72", "Ga 52 (4 O) 2.75 18.1 18.3 18.4 19.2 0.29", "O 112 (Ga3) 2.79 3.09 4.68 4.37 4.86 0.27", "O 88 (Ga3Zn, was Ga2Zn) 2.89 5.40 -2.88 -2.78 -2.99 0.84", "Ga 3 (5 O, was 4 O) 2.90 13.5 12.6 13.0 13.2 1.00", "O 83 (Ga2Zn) 2.91 5.45 5.36 5.05 5.51 0.22", "Zn 62 (4 O) 2.97 15.6 15.8 15.9 16.1 0.01", "O 85 (Ga2Zn) 3.09 6.51 5.81 5.45 6.00 0.50", "O 95 (Ga2Zn) 3.17 6.02 5.98 5.64 6.12 0.70", "O 157 (Ga4, was Ga3) 3.36 4.85 -3.04 -2.93 -3.13 0.64", "O 111 (Ga3Zn) 3.37 3.00 -3.18 -3.05 -3.28 0.75", "Ga 20 (4 O) 3.44 -17.1 19.8 19.8 20.5 0.60", "O 96 (Ga3, was Ga3Zn) 3.48 -2.27 4.30 4.11 4.43 0.78", "O 145 (Ga3) 3.71 5.08 4.11 3.87 4.31 0.75", "O 91 (Ga3) 3.73 5.86 6.10 5.73 6.29 0.31", "O 116 (Ga2Zn) 3.74 -5.48 -4.15 -3.88 -4.33 0.83", "Ga 21 (5 O, was 6 O) 3.85 28.1 24.2 24.3 25.0 0.48", "Ga 16 (4 O, was 5 O) 3.90 -10.1 14.4 14.4 14.9 0.23", "Ga 12 (6 O) 3.94 -22.3 21.2 21.5 21.7 0.42"]}, "run_times": ["r²SCAN ground state, with core levels and field gradients, in VASP, 2 runs (174 to 175 atoms): 768 to 826 s each on 16 vCPUs (AMD EPYC).", "LAK ground state, with core levels and field gradients, in VASP (175 atoms): 412 s on 16 vCPUs (AMD EPYC).", "HSE06 ground state, with core levels and field gradients, in VASP (175 atoms): 3,373 s on 16 vCPUs (Intel Xeon)."]}